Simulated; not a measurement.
{"formula": "Ag2In8Ga3", "space_group": "Cmmm", "property": "orbital make-up of the electronic states", "method": {"name": "r²SCAN, with Löwdin's projections of the states", "program": "our DFT code", "known_error": "In our tests on 61 crystals, our DFT code and VASP agreed within 0.05 eV on a centre and 1 point on a share nine times in ten, but another choice of orbitals often changes a share by 10 to 60% of itself, and typically moves a centre by 0.1 eV, or by 0.3 for an early metal's d and 0.7 for a metal's p."}, "notes": ["Our DFT code projects the states on free atoms' orbitals, made orthogonal by Löwdin's method, and our own script averages over energy, so counts and shares are approximate.", "A shell's centre is the mean energy of the middle 80% of its filled states, over all its element's atoms, and its marks are the means around their 10% and 90% points. Its count includes its share of the bonds, so a formally empty shell has one too.", "Energies are from the Fermi level, and states are counted down to −12 eV, or −17 for In 5s, In 5p, Ga 4s and Ga 4p. A shell may have gaps between its marks, so its centre is a mean and needn't be a level. Weight in a distant band can pull a mark far out, and the centre too.", "Densities of states are of both spins, and are converged to about 5%, except beside narrow peaks and in dips. Those at the Fermi level are averaged over about 0.1 eV, so beside a steep edge they take in its tail.", "The rest of the states lies in shells that aren't named, such as most elements' outer s, or in no orbital, as between the atoms. Most metals' empty p shells aren't projected on, so their neighbours' counts and shares take in part of that weight.", "These states are calculated without spin–orbit coupling, which would split In 5p."], "values": {"filled_shells": {"Ag 4d": {"electrons_per_atom": 9.7, "centre_eV": -5.55, "lower_mark_eV": -6.2, "upper_mark_eV": -4.6}, "In 5s": {"electrons_per_atom": 1.2, "centre_eV": -4.95, "lower_mark_eV": -8.6, "upper_mark_eV": -1.1}, "In 5p": {"electrons_per_atom": 1.8, "centre_eV": -3.53, "lower_mark_eV": -7.9, "upper_mark_eV": -0.6}, "Ga 4s": {"electrons_per_atom": 1.3, "centre_eV": -5.47, "lower_mark_eV": -9.4, "upper_mark_eV": -1.2}, "Ga 4p": {"electrons_per_atom": 2.0, "centre_eV": -3.83, "lower_mark_eV": -8.1, "upper_mark_eV": -0.7}}, "states_at_the_fermi_level_per_eV_per_atom": 0.43, "mean_states_per_eV_per_atom_in_ranges_from_the_fermi_level": {"−1.5 to 0 eV": 0.38, "−0.3 to 0 eV": 0.41, "0 to 0.3 eV": 0.37, "0 to 1.5 eV": 0.39}, "shares_at_the_fermi_level_percent": {"In 5p": 51, "In 5s": 20, "Ga 4p": 16, "Ga 4s": 6, "Ag 4d": 2, "the rest": 5}, "states_at_the_fermi_level_per_eV_per_atom_of_its_element": {"Ag 4d": 0.061, "In 5s": 0.14, "In 5p": 0.36, "Ga 4s": 0.11, "Ga 4p": 0.3}}, "structure": {"cell": {"a": 9.756, "b": 13.491, "c": 4.744}, "sites": [["Ag", "4i", 0, 0.2571, 0], ["In", "4j", 0, 0.1372, 0.5], ["In", "4j", 0, 0.3811, 0.5], ["In", "8p", 0.2458, 0.3695, 0], ["Ga", "2a", 0, 0, 0], ["Ga", "4h", 0.2463, 0, 0.5]], "relaxed_in": "r²SCAN", "starting_structure": "a calculated one from the Alexandria database"}, "ground_state": {"method": "r²SCAN", "program": "our DFT code", "energy_above_hull_meV_per_atom": 59, "magnetic_order": "none"}, "notes_on_the_results": {"notes": ["Within 1.5 eV of the Fermi level the density of states, per eV and atom and averaged over about 0.1 eV, is highest (0.46) at +1.25 eV. Within 1.5 eV of the Fermi level it is lowest (0.33) at −1.10 eV.", "The remaining notes are on the crystal's structure and ground state.", "The crystal's relaxation began in space group P2/m with 13 atoms in the primitive cell, and ended within 0.03 Å of the higher symmetry of space group Cmmm."]}, "run_times": {"this_property": ["Our DFT code, r²SCAN single point with density of states (13 atoms, 200 k-points, 1,134-point k-mesh for the density of states): 1.8 min on 16 vCPUs (Intel Xeon)."]}}